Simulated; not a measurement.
{"material": "amorphous Ca₀.₇Al₀.₃O₀.₈₄N₀.₂₁ on GaN", "family": "amorphous insulators on GaN and silicon carbide", "design": {"channel": "GaN", "host": "Ca", "guest": "Al", "share": 0.3, "nitrogen": 0.2}, "what": "band alignment of amorphous Ca₀.₇Al₀.₃O₀.₈₄N₀.₂₁ on GaN(0001)", "method": "The line-up is the mean of 10 stacks in r²SCAN, and the insulator's edges are the median of 6 vibrating cells in dielectric-dependent PBE0. All were quenched with the learned potential PET-MAD. The channel's edges are HSE06's, with spin–orbit coupling. The code is our DFT code, but for the channel's lattice and spin–orbit shift and the permittivity, which are VASP's. The interfaces are abrupt, with no interlayer. A stack has a gap if r²SCAN gives it over 0.3 eV at its one k-point. The others are averaged in, and the barriers are unsound if they are the majority. The optical permittivity is from r²SCAN in VASP.", "check_against_measurements": {"summary": "Barriers for holes were compared with 18 photoemission values from three groups, mostly of simple oxides on GaN. A change of insulator within one group's values was 0.63 eV off, against 1.03 eV for predicting no change, but among the metal oxides alone it was hardly better than predicting no change. Barriers for electrons failed the same check (1.6 eV off, no better than no change), and oxynitrides, the interface's own dipole and the other properties are unchecked.", "properties": {"barrier for holes": {"bar": "missed, with an error in a change of 0.63 eV, where 0.5 was allowed and predicting no change gives 1.03", "least_change_taken_as_resolved": "0.65 eV"}}, "failed": {"barrier for electrons": "an error in a change of 1.63 eV, against a bar of 0.50 and 1.60 for predicting no change"}}, "known_limit": "Against 12 measured cases on GaN and SiC, ten of this method's conduction edges were within about 0.8 eV, as often high as low. MgO's was about 3 eV too low, and that of an oxide of Al and Ti 1.5 eV too high. So a change in the barrier for electrons between insulators was no better than predicting none.", "caveats": ["By our own rule, a cell is partly crystallised if its cations' strongest Bragg peak is over half a perfect crystal's. Glassy ones have 0.15 to 0.4 of it, and some lie between.", "The hybrid's gaps of these glasses can miss those of real films by about 2 eV either way. Silica's is 9.9 eV against a measured 8.9 (Afanas'ev and Stesmans, 2000), and MgO's barriers on GaN are 2.3 eV for holes and 0.1 for electrons, against a measured 1.2 and 2.8 (Supardan and colleagues, 2019)."], "percent_of_stacks_with_a_gap": 60.0, "channel_gap_ev": 3.154, "values": {"electron_barrier_ev": 1.209, "hole_barrier_ev": -0.525, "insulator_gap_ev": 3.838}, "standard_errors_of_sampling": {"electron_barrier_ev": 0.176, "hole_barrier_ev": 0.184, "insulator_gap_ev": 0.092}, "partly_crystallised_but_counted_with_the_rest": {"stacks": "0 of 10", "cells_of_the_glass": "0 of 6"}, "definitions": "The barrier for holes is the channel's valence edge less the insulator's, and that for electrons is the insulator's conduction edge less the channel's. By our own rule, the glass's valence edge passes over one filled level for every 20 anions, which in oxides usually puts it 0.2 to 0.7 eV under the highest, and with nitrogen can put it further. Its conduction edge passes over up to as many empty levels that are spread over fewer than ten atoms.", "run_times": ["r²SCAN and HSE06 on the channel's crystal in our DFT code (4 atoms): 11 s on 16 vCPUs (Intel Xeon).", "melt, quench and vibrations of the glass with PET-MAD, 6 runs (117 atoms): 1,423 to 1,613 s each on 4 vCPUs (AMD EPYC).", "r²SCAN relaxation of the glass in our DFT code, 6 runs (117 atoms): 205 to 832 s each on 16 vCPUs (AMD EPYC, Intel Xeon).", "levels of the glass in our DFT code, once with HSE06 and twice with dielectric-dependent PBE0, 6 runs (117 atoms): 397 to 1,168 s each on 16 vCPUs (Intel Xeon).", "melt and quench of the insulator on the channel with PET-MAD, 10 runs (299 atoms): 683 to 2,043 s each on 16 vCPUs (AMD EPYC).", "r²SCAN relaxation of the stack in our DFT code, 10 runs (389 atoms): 645 to 1,623 s each on 16 vCPUs (AMD EPYC, Intel Xeon)."]}